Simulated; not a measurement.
{"formula": "Zr2I5Cl", "space_group": "Amm2", "property": "band gap", "method": {"name": "HSE06, without phonons or spin–orbit coupling, but for the values that name the coupling", "program": "dft", "known_error": "In our tests on 27 semiconductors to which it gave under 1 eV, HSE06 missed the measured gap by 0.2 eV on average."}, "notes": ["The change that spin–orbit coupling makes to the gap is from HSE06 made self-consistent with it.", "Coordinates of k are in the reciprocal axes of the conventional cell."], "values": {"band_gap_eV": 0.72, "gap_type": "indirect", "valence_top_at": "zone-boundary point k = (0.5, 1, 0)", "conduction_bottom_at": "zone-boundary point k = (0, 1, 0)", "least_direct_gap_eV": 0.98, "least_direct_gap_at": "zone-boundary point k = (0.5, 1, 0)", "band_gap_with_spin_orbit_eV": 0.71, "least_direct_gap_with_spin_orbit_eV": 0.97}, "structure": {"cell": {"a": 6.509, "b": 12.687, "c": 7.195}, "sites": [["Zr", "4c", 0.2668, 0, 0], ["I", "2a", 0, 0, 0.3268], ["I", "4d", 0, 0.158, 0.8223], ["I", "4e", 0.5, 0.1694, 0.1627], ["Cl", "2b", 0.5, 0, 0.7158]], "relaxed_in": "r²SCAN+rVV10", "starting_structure": "a calculated one from the Open Quantum Materials Database"}, "ground_state": {"method": "r²SCAN+rVV10", "program": "dft", "energy_above_hull_meV_per_atom": 10, "band_gap_eV": 0.19, "band_gap_with_spin_orbit_eV": 0.18, "magnetic_order": "none"}, "notes_on_the_results": {"notes": ["The coupling changes the ground state's gap by at most a third, and on average narrows its direct gaps by under a third of the least one, so the bands are taken not to be inverted by it."]}, "run_times": {"this_property": ["HSE06 single point with band energies, 6 runs (8 atoms): from 14 s (3×3×3 k-mesh, bands at 5 k-points) to 2.2 min (36 k-points, bands at 5 k-points) on 16 vCPUs, summing to 4.2 min.", "HSE06+SOC single point with band energies, 2 runs (8 atoms, 36 k-points): 1.8 min (bands at 2 k-points) and 2.4 min (bands at 5 k-points) on 32 vCPUs (Intel Xeon).", "Together these used 3.3 vCPU-hours."]}}